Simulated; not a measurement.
{"formula": "Mo2MnSnN", "space_group": "P4/mmm", "property": "Mössbauer parameters", "of": {"nucleus": "119Sn"}, "method": {"name": "r²SCAN", "program": "dft", "known_error": "In our tests its isomer shifts missed 27 measured ones by 0.12 mm/s on average, and its splittings were typically a quarter off, and too large for tin(II)."}, "notes": ["The parameters are for atoms at rest. Velocities are for the γ ray of 23.87 keV. The splitting has the sign of eQVzz, for the excited level's tabulated quadrupole moment Q of −132 mb (Stone, IAEA, INDC(NDS)-0833, 2021).", "The hyperfine field rests on the calculated magnetic order, leaves out its orbital and dipolar parts, and isn't given as a value. At Sb in Pd₂MnSb it was 15% too large (Phys. Rev. C 13, OSTI 7362589).", "The isomer shift is against CaSnO₃ or SnO₂, from the density at the nucleus by a straight line that is fitted to the measured shifts of 27 sites. How well it ranks similar crystals hasn't been tested.", "Spin–orbit coupling is left out, which can move the gradients at and beside Sn. In our tests it moved some heavy elements' by next to nothing, and Bi's in Bi₂Se₃ by over half.", "The gradients are those of the magnetic state, whose order, uneven filling of the orbitals or slight distortion can give a site a gradient or an asymmetry that the structure's symmetry forbids.", "The remaining notes are on the crystal's structure and ground state.", "r²SCAN can give a metal moments that are too large, or that the real one lacks, and can choose the wrong order."], "structure": {"cell": {"a": 4.208, "c": 3.961}, "sites": [["Mo", "2e", 0, 0.5, 0.5], ["Mn", "1a", 0, 0, 0], ["Sn", "1c", 0.5, 0.5, 0], ["N", "1b", 0, 0, 0.5]], "relaxed_in": "r²SCAN", "starting_structure": "a calculated one from the Alexandria database"}, "values": {"sites": {"Sn": {"isomer_shift_mm_per_s": 1.36, "quadrupole_splitting_mm_per_s": 0.45, "Vzz_1e21_V_per_m2": -5.48, "asymmetry": 0, "Vzz_axis": "along c", "contact_hyperfine_field_T": null}}}, "ground_state": {"method": "r²SCAN", "program": "dft", "energy_above_hull_meV_per_atom": 128, "magnetic_order": "ferromagnetic"}, "notes_on_the_results": {"notes": ["At Sn the calculation gives a contact hyperfine field of +10.8 T, counted as positive along the crystal's net spin moment.", "By Löwdin's projections, Sn's valence shell holds 1.27 s and 2.99 p electrons, of which the p orbital along the axis of Vzz holds 0.98 electrons, and the two across it 1.00 each on average. These counts move charge from anions to cations, so they compare only between sites with like neighbours, and to about 0.03 electron. In our tests an imbalance of under 0.2 electron followed the gradient poorly. In a few test crystals an s electron was worth about +3.6 mm/s of shift, and a p electron −0.4."]}, "run_times": {"this_property": ["r²SCAN single point with electric field gradients (5 atoms, 5,488 k-points, spin-polarised): 37 s on 16 vCPUs (Intel Xeon).", "r²SCAN single point with electric field gradients (5 atoms, 2,592 k-points, spin-polarised): 2.4 min on 4 vCPUs (Intel Xeon).", "r²SCAN single point (5 atoms, 1,458 k-points, spin-polarised): 92 s on 4 vCPUs (Intel Xeon).", "Together these used 25 vCPU-minutes."]}}